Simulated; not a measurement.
{"material": "amorphous SiO₂/largely crystalline HfO₂ with an oxide layer of 75% Te and 25% Dy", "family": "dipole layers between amorphous silica and largely crystalline hafnia", "design": {"dopant": "Te", "codopant": "Dy", "share": 25}, "added_cations_1e14_per_cm2": {"Dy": 1.81, "Te": 5.44}, "method": "Learned potentials made this structure. NEP89 quenched the two films, and PET-MAD relaxed them, and then, with every mass set to 25 u, melted the middle of the stack at 5000 K, held it at 3200 K for 4.5 ps, cooled it to 1400 K in 9 ps and then to 100 K, and relaxed it. r²SCAN in our DFT code at 500 eV (PAW, Γ point, dipole correction) then relaxed it for up to 12 steps, towards 0.12 eV/Å. Atoms tagged 0 stayed where the potentials put them, and those tagged 2 moved as one body. The undoped stacks' and crystalline oxides' values were calculated beforehand in our DFT code, with the same PAW files. A threshold shift is the vacuum step of a blank, which is the same stack with a layer of HfO₂, less this stack's. The learned potential is poor for open 4f shells, so it melted Y in place of Dy, and only the DFT relaxation tells the two apart. There Dy is trivalent, with its 4f electrons held in the core, so their levels are left out of the gap.", "check_against_measurements": "This method missed its check: for six elements, differences between mean shifts were 0.32 V off, where 0.25 was allowed and predicting no change gives 0.44. That supports a large change's direction, and not its size. The other quantities are unchecked. Measured with Dy alone, in other stacks: about −0.25 V from a 1 nm cap, of which an unknown share reached the interface (Van Elshocht et al., Journal of Vacuum Science and Technology B 27, 209, 2009). No measured shift was compared for Te.", "limits": "There is no silicon channel, gate metal or fixed charge, and the layer was put at the interface by hand. The potentials have no explicit long-range electrostatics. PET-MAD's energies favour large dipoles more than r²SCAN's do, so it probably exaggerates differences between layers. The slab's free faces can set its gap. The melt's height is fixed by an assumed volume for each oxide, which the added thickness mostly repeats.", "note": "This is one small glass. Its step scatters from glass to glass by 0.6 to 1.2 V, depending on the layer, so only the mean of many is a prediction. A state's shares are as our DFT code divides it among the atoms, and another division would give other shares.", "caution": "Some of these results are doubtful; see the notes after them.", "zero_of_the_shifts": "The blank only adds HfO₂ to HfO₂, which should shift nothing, yet its vacuum step lies 0.26 ± 0.05 V from that of the stack with no layer, for an unknown cause. So the zero of these shifts is unsure by about that much, and those from the blank were mostly more negative than the measured ones.", "threshold_shift_of_all_cells_V": {"mean": -0.775, "standard_error": 0.076, "cells": 127, "mean_from_the_stack_with_no_layer": -0.503}, "r2SCAN": {"vacuum_step_hafnia_less_silica_eV": -0.405, "slab_gap_eV": 3.144, "highest_filled_state_shares": {"O": 0.96, "Si": 0.0, "Hf": 0.04, "Te": 0.0, "Dy": 0.0}, "lowest_empty_state_shares": {"O": 0.42, "Si": 0.0, "Hf": 0.02, "Te": 0.55, "Dy": 0.01}, "threshold_shift_V": -1.297, "largest_force_left_eV_per_angstrom": 0.108, "dopants": {"Dy": {"effective_coordination_number": 6.06, "oxygen_bond_angstrom": 2.29, "share_of_its_oxygens_on_Si": 0.23, "share_of_its_oxygens_on_Hf": 0.46}, "Te": {"effective_coordination_number": 3.27, "oxygen_bond_angstrom": 1.92, "share_of_its_oxygens_on_Si": 0.11, "share_of_its_oxygens_on_Hf": 0.56}}, "Si_O_Si_bridges": 46, "oxygens_on_one_Si": 4, "O_O_bonds": 0}, "structure_from_the_learned_potentials": {"cell_angstrom": [10.5, 10.5, 30.0], "elements": "O O O O O Si Si Si Si O Si Si O O O O O O O O Si Si O O Si Si O O O O Si O O Si Si O O Si O O Si Si Si Si O Si O O O O O O Si Si O O O Si O O O O O Si O O O O O Si O O Hf O Hf Hf Hf Hf O O O O O O O O O O O Hf O O O O O O O O O O O O O O Hf Hf Hf O O O O O Hf Hf Hf O O O O O Hf Hf Hf Hf Hf Hf O Hf O Hf Hf O O O O O Hf Hf O O Hf O O O O O Te O Te Dy O O Te Te O O O O Dy O O O Te O Te O O", "tags": "01101001111001001110010101100011110000111111101110000111000000000011100122111121112121122122212112121221121221212121121212212222112211112122211211111111111111111111111", "positions_angstrom": [[1.5, 6.109, 8.707], [2.188, 2.206, 12.652], [9.46, 9.732, 11.798], [9.453, 1.032, 5.38], [0.026, 7.426, 12.309], [4.208, 8.184, 6.385], [9.647, 2.476, 6.175], [9.529, 6.277, 11.772], [0.31, 8.861, 11.519], [3.914, 9.434, 10.791], [7.37, 4.339, 9.639], [3.072, 6.487, 8.574], [7.533, 4.379, 8.076], [2.123, 4.368, 14.8], [8.498, 3.562, 5.762], [2.8, 2.696, 7.699], [2.346, 1.564, 10.049], [0.988, 3.665, 10.696], [5.695, 7.663, 11.546], [9.347, 2.106, 7.738], [7.524, 4.675, 6.49], [9.975, 3.529, 11.273], [7.769, 8.031, 7.819], [5.665, 5.146, 12.142], [6.704, 9.218, 7.849], [0.208, 7.042, 9.087], [8.011, 6.609, 12.284], [3.265, 4.152, 5.615], [8.193, 6.123, 6.105], [9.105, 8.671, 5.579], [2.288, 2.786, 11.132], [8.708, 3.693, 10.29], [8.938, 0.753, 9.894], [6.099, 1.06, 12.443], [9.963, 10.041, 5.891], [0.976, 9.902, 5.372], [5.645, 8.907, 6.664], [2.952, 1.328, 8.564], [5.872, 0.684, 10.892], [3.651, 3.677, 11.062], [6.592, 6.344, 11.533], [4.104, 7.858, 11.249], [8.976, 0.739, 11.521], [5.217, 3.725, 11.48], [9.736, 6.236, 10.134], [2.338, 2.895, 6.142], [7.716, 0.976, 12.515], [3.602, 6.815, 10.107], [7.033, 5.868, 10.055], [3.351, 7.867, 7.738], [0.69, 3.065, 6.01], [9.98, 10.101, 7.514], [4.397, 5.188, 6.253], [5.028, 10.255, 9.932], [5.911, 9.111, 9.239], [5.617, 2.63, 12.603], [5.934, 4.643, 6.05], [2.359, 10.478, 5.987], [3.961, 5.355, 7.821], [3.424, 9.337, 5.565], [2.252, 0.192, 7.619], [2.692, 1.472, 5.392], [4.458, 0.77, 8.827], [8.807, 7.499, 6.712], [10.143, 7.243, 7.575], [4.354, 6.725, 5.638], [0.53, 8.416, 9.926], [9.871, 4.777, 12.338], [6.094, 3.474, 10.132], [9.003, 0.622, 8.295], [7.481, 0.161, 7.865], [1.467, 9.716, 12.134], [3.982, 4.942, 24.199], [5.132, 3.191, 24.624], [8.028, 8.57, 20.458], [5.498, 10.314, 19.046], [8.302, 4.924, 20.533], [3.089, 1.447, 20.556], [10.382, 3.201, 24.628], [1.771, 1.513, 18.986], [1.871, 4.597, 18.719], [1.568, 3.198, 20.922], [2.69, 3.199, 24.575], [3.805, 7.565, 18.603], [5.452, 4.943, 22.81], [9.409, 3.217, 20.696], [6.904, 6.783, 20.995], [5.451, 8.444, 22.808], [10.378, 10.2, 24.623], [5.579, 6.605, 19.333], [7.936, 10.198, 24.573], [7.978, 8.448, 22.616], [5.453, 1.446, 22.805], [7.097, 4.952, 15.146], [2.687, 10.196, 24.57], [9.271, 6.79, 20.206], [1.971, 6.928, 16.442], [2.731, 1.451, 22.616], [4.437, 3.556, 15.858], [2.729, 8.45, 22.611], [4.368, 9.912, 17.395], [5.129, 10.195, 24.62], [5.126, 6.693, 24.623], [1.035, 2.679, 16.717], [0.374, 3.223, 19.209], [1.317, 10.201, 23.098], [5.704, 3.188, 19.307], [7.98, 4.947, 22.618], [10.378, 6.697, 24.624], [6.798, 10.191, 20.967], [7.935, 6.701, 24.574], [6.632, 3.184, 17.383], [6.57, 3.195, 23.098], [8.285, 1.434, 20.495], [1.32, 3.201, 23.1], [9.347, 10.168, 20.732], [4.406, 4.827, 18.866], [7.982, 1.45, 22.617], [6.535, 8.466, 19.013], [7.939, 3.198, 24.575], [2.949, 4.897, 20.46], [3.98, 8.444, 24.196], [9.23, 8.448, 24.201], [2.788, 8.682, 17.21], [6.566, 6.695, 23.099], [9.233, 4.947, 24.202], [2.686, 6.7, 24.566], [3.985, 1.444, 24.199], [1.582, 8.613, 18.915], [0.313, 10.235, 19.292], [6.568, 10.196, 23.098], [0.201, 8.45, 22.811], [6.9, 3.144, 20.963], [4.039, 10.022, 20.404], [1.63, 6.615, 20.941], [9.636, 4.828, 18.786], [9.234, 1.45, 24.202], [2.858, 8.185, 20.478], [0.203, 1.454, 22.812], [2.731, 4.945, 22.614], [1.315, 6.699, 23.095], [5.71, 6.345, 17.172], [9.413, 8.72, 18.684], [0.201, 4.949, 22.809], [4.407, 1.614, 18.955], [3.374, 7.861, 12.675], [10.055, 6.799, 18.426], [9.899, 2.04, 11.927], [2.517, 7.078, 14.4], [3.318, 5.2, 16.903], [4.197, 6.601, 20.832], [1.542, 10.262, 20.944], [7.019, 6.688, 15.938], [1.199, 2.824, 14.466], [5.213, 0.207, 13.431], [6.87, 4.99, 19.217], [8.581, 6.623, 17.051], [9.75, 1.462, 18.937], [3.086, 10.327, 13.311], [6.894, 1.327, 19.058], [2.796, 8.903, 15.031], [2.34, 1.316, 14.959], [6.225, 3.205, 15.607], [4.148, 3.216, 20.816], [2.488, 1.435, 17.038], [4.12, 6.397, 15.032], [1.436, 10.338, 17.13]]}, "structure_after_r2SCAN": {"cell_angstrom": [10.5, 10.5, 30.0], "elements": "O O O O O Si Si Si Si O Si Si O O O O O O O O Si Si O O Si Si O O O O Si O O Si Si O O Si O O Si Si Si Si O Si O O O O O O Si Si O O O Si O O O O O Si O O O O O Si O O Hf O Hf Hf Hf Hf O O O O O O O O O O O Hf O O O O O O O O O O O O O O Hf Hf Hf O O O O O Hf Hf Hf O O O O O Hf Hf Hf Hf Hf Hf O Hf O Hf Hf O O O O O Hf Hf O O Hf O O O O O Te O Te Dy O O Te Te O O O O Dy O O O Te O Te O O", "tags": "01101001111001001110010101100011110000111111101110000111000000000011100122111121112121122122212112121221121221212121121212212222112211112122211211111111111111111111111", "positions_angstrom": [[1.5, 6.109, 8.707], [2.264, 2.102, 12.71], [9.643, 9.716, 11.819], [9.453, 1.032, 5.38], [0.137, 7.367, 12.33], [4.208, 8.184, 6.385], [9.647, 2.476, 6.175], [9.607, 6.253, 11.785], [0.463, 8.8, 11.558], [3.971, 9.307, 10.824], [7.493, 4.259, 9.647], [3.072, 6.487, 8.574], [7.533, 4.379, 8.076], [2.252, 3.704, 15.083], [8.498, 3.562, 5.762], [2.8, 2.696, 7.699], [2.362, 1.527, 10.061], [1.128, 3.643, 10.792], [5.818, 7.584, 11.455], [9.347, 2.106, 7.738], [7.524, 4.675, 6.49], [10.083, 3.497, 11.271], [7.769, 8.031, 7.819], [5.782, 5.065, 12.165], [6.704, 9.218, 7.849], [0.225, 7.054, 9.09], [8.098, 6.582, 12.326], [3.265, 4.152, 5.615], [8.193, 6.123, 6.105], [9.105, 8.671, 5.579], [2.389, 2.698, 11.203], [8.894, 3.648, 10.188], [8.988, 0.694, 9.892], [6.168, 0.944, 12.459], [9.963, 10.041, 5.891], [0.976, 9.902, 5.372], [5.645, 8.907, 6.664], [2.952, 1.328, 8.564], [5.808, 0.654, 10.922], [3.796, 3.52, 11.145], [6.704, 6.264, 11.554], [4.218, 7.713, 11.202], [9.08, 0.68, 11.511], [5.366, 3.614, 11.551], [9.772, 6.251, 10.146], [2.338, 2.895, 6.142], [7.783, 0.833, 12.458], [3.681, 6.711, 10.063], [7.164, 5.774, 10.095], [3.351, 7.867, 7.738], [0.69, 3.065, 6.01], [9.98, 10.101, 7.514], [4.397, 5.188, 6.253], [4.997, 10.224, 9.938], [5.908, 9.112, 9.23], [5.766, 2.524, 12.68], [5.934, 4.643, 6.05], [2.359, 10.478, 5.987], [3.961, 5.355, 7.821], [3.424, 9.337, 5.565], [2.252, 0.192, 7.619], [2.692, 1.472, 5.392], [4.458, 0.77, 8.827], [8.807, 7.499, 6.712], [10.143, 7.243, 7.575], [4.354, 6.725, 5.638], [0.618, 8.398, 9.942], [9.908, 4.738, 12.323], [6.269, 3.362, 10.215], [9.003, 0.622, 8.295], [7.481, 0.161, 7.865], [1.652, 9.59, 12.196], [4.337, 3.955, 24.182], [5.487, 2.204, 24.606], [8.358, 7.583, 20.444], [5.86, 9.355, 19.058], [8.613, 3.945, 20.508], [3.42, 0.461, 20.541], [10.737, 2.214, 24.61], [2.102, 0.549, 18.966], [2.194, 3.67, 18.695], [1.91, 2.224, 20.887], [3.045, 2.212, 24.557], [4.069, 6.515, 18.536], [5.807, 3.955, 22.792], [9.746, 2.26, 20.668], [7.253, 5.786, 20.967], [5.806, 7.457, 22.79], [10.733, 9.213, 24.605], [5.905, 5.622, 19.313], [8.291, 9.211, 24.556], [8.333, 7.461, 22.598], [5.808, 0.458, 22.787], [7.407, 4.058, 15.17], [3.042, 9.208, 24.553], [9.616, 5.806, 20.174], [2.327, 6.157, 16.339], [3.086, 0.464, 22.598], [4.673, 2.826, 15.777], [3.084, 7.462, 22.593], [4.802, 8.918, 17.389], [5.484, 9.207, 24.603], [5.482, 5.705, 24.605], [1.169, 1.782, 16.877], [0.692, 2.275, 19.162], [1.672, 9.213, 23.08], [6.009, 2.21, 19.296], [8.335, 3.959, 22.601], [10.733, 5.71, 24.606], [7.135, 9.21, 20.936], [8.29, 5.714, 24.556], [6.795, 2.184, 17.318], [6.925, 2.208, 23.08], [8.626, 0.472, 20.483], [1.675, 2.214, 23.082], [9.674, 9.184, 20.739], [4.726, 3.856, 18.865], [8.337, 0.463, 22.599], [6.859, 7.475, 18.999], [8.294, 2.211, 24.557], [3.276, 3.918, 20.445], [4.334, 7.456, 24.179], [9.585, 7.46, 24.184], [3.16, 7.844, 17.221], [6.921, 5.707, 23.081], [9.588, 3.96, 24.185], [3.04, 5.712, 24.549], [4.34, 0.457, 24.181], [1.944, 7.726, 18.887], [0.614, 9.26, 19.306], [6.923, 9.209, 23.08], [0.556, 7.462, 22.794], [7.241, 2.176, 20.942], [4.372, 9.022, 20.38], [1.968, 5.644, 20.914], [9.927, 3.864, 18.734], [9.588, 0.462, 24.185], [3.189, 7.204, 20.459], [0.558, 0.466, 22.794], [3.086, 3.957, 22.596], [1.67, 5.711, 23.077], [5.991, 5.379, 17.155], [9.734, 7.739, 18.682], [0.556, 3.961, 22.792], [4.73, 0.622, 18.949], [3.532, 7.532, 12.629], [10.344, 5.818, 18.382], [9.959, 2.007, 11.92], [2.867, 6.364, 14.405], [3.654, 4.423, 16.954], [4.54, 5.645, 20.808], [1.874, 9.307, 20.932], [7.302, 5.785, 15.95], [1.353, 2.241, 14.489], [5.36, 0.05, 13.48], [7.194, 4.004, 19.174], [8.852, 5.704, 17.056], [10.076, 0.484, 18.949], [3.353, 9.689, 13.433], [7.24, 0.376, 19.042], [3.163, 8.171, 15.056], [2.432, 0.697, 14.89], [6.421, 2.348, 15.552], [4.486, 2.236, 20.8], [2.654, 0.61, 17.021], [4.485, 5.681, 14.928], [1.745, 9.452, 17.052]]}, "notes_on_the_results": {"known_limit": "Where our DFT code holds a lanthanide's 4f shell in the core, it uses pslibrary's PAW files with an added f projector. That projector was set by agreement with VASP, so a repeat in VASP isn't wholly independent. "}, "run_times": ["melt and quench of 2 cells with the learned potential PET-MAD, 64 runs (167 atoms): 2,079 to 9,464 s each on 4 vCPUs (AMD EPYC, Intel Xeon).", "r²SCAN relaxation in our DFT code, 127 runs (167 atoms): 166 to 764 s each on 16 vCPUs (AMD EPYC, Intel Xeon).", "HSE06 single point in our DFT code, 4 runs (167 atoms): 463 to 773 s each on 16 vCPUs (AMD EPYC)."]}